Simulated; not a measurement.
{"formula": "ZnSe", "space_group": "F-43m", "property": "a dopant's or impurity's charge states, levels and formation energy", "of": {"defect": "Pt on Zn's site"}, "series": ["Guests on Zn's site in ZnSe (F-43m)", "Pt on Zn's site in different crystals"], "results": {"r²SCAN": {"method": {"name": "r²SCAN supercell at one k-point, searched from several starting structures in PBEsol, corrected for its size, and set against HSE06's band edges, with the energies of the states that are stable or nearly so from a larger supercell of 128 atoms", "program": "VASP 6.6.1 for the supercells and the alignment of the band edges, and our DFT code for the host's permittivities, gap in HSE06 and competing phases, with our own scripts for the search, the relaxations and the size correction", "known_error": "As it's run here, against 33 measured levels of 4d and 5d metals on a site (21 in Si or Ge), this method was 0.18 eV off on average, or 14% of the gap (35% at worst), and mostly too high, where guessing mid-gap is 26% off. Any that it didn't find in the gap (5) count as at its edge. That passed our mark. The tests of the method as it's run here weren't blind: the calculation, and our rules for which values count, were refined after results on those cases had been seen, though nothing was fitted to them. Formation energies were checked only for 8 interstitial 3d metals in Si, and were 0.43 eV (16%) from measured ones on average, and mostly too low.", "formation_energies": "They are VASP's, all raised by 0.01 eV, which is our DFT code's difference from it on single points at a charge of 0, each with its own elements. That is because VASP's PAW files here are lighter."}, "values": {"host_band_gap_in_HSE06_eV": 2.42, "stable_charges": [1, 0, -1, -2], "transition_levels": [{"charges": "+1/0", "above_valence_band_eV": 0.66, "below_conduction_band_eV": 1.76}, {"charges": "0/-1", "above_valence_band_eV": 1.7, "below_conduction_band_eV": 0.72}, {"charges": "-1/-2", "above_valence_band_eV": 2.18, "below_conduction_band_eV": 0.24}], "formation_energy_with_fermi_level_at_valence_band_top_eV": {"+2": 1.37, "+1": 1.33, "0": 1.99, "-1": 3.69, "-2": 5.87}, "formation_energy_with_fermi_level_in_mid_gap_eV": 1.99, "growth_for_these_energies": {"favours_the_defect": "most", "chemical_potentials_from_elements_at_0_K_eV": {"Pt": -0.21, "Zn": -1.12}, "in_equilibrium_with": ["solid Pt₅Se₄ from the Materials Project", "solid PtSe₂ from the Materials Project"]}, "unpaired_electrons": {"+1": null, "0": 2, "-1": 1, "-2": 0}, "capture_of_a_carrier": {"charge_before": -1, "captures": "hole", "zero_phonon_line_eV": 1.7, "relaxation_energy_eV": 0.23, "mean_phonon_energy_meV": 21, "huang_rhys_factor": 11.0, "classical_barrier_to_nonradiative_capture_eV": 2.34, "emission_peak_if_radiative_eV": 1.47, "emission_width_at_300_K_eV": 0.26}}, "bader_charges": {"method": "Bader's partition of r²SCAN's density in our DFT code, on VASP's structures and spins, in units of e. They are usually much smaller than formal charges.", "by_the_cell's_charge": {"+1": {"guest": 0.19, "atom_that_it_replaces": 0.84, "nearest_neighbours": [{"element": "Se", "count": 4, "mean_charge": -0.58, "in_the_perfect_crystal": -0.84}]}, "0": {"guest": 0.08, "atom_that_it_replaces": 0.84, "nearest_neighbours": [{"element": "Se", "count": 4, "mean_charge": -0.65, "in_the_perfect_crystal": -0.84}]}, "−1": {"guest": -0.1, "atom_that_it_replaces": 0.84, "nearest_neighbours": [{"element": "Se", "count": 4, "mean_charge": -0.7, "in_the_perfect_crystal": -0.84}]}, "−2": {"guest": -0.38, "atom_that_it_replaces": 0.84, "nearest_neighbours": [{"element": "Zn", "count": 2, "mean_charge": 0.83, "in_the_perfect_crystal": 0.84}, {"element": "Se", "count": 2, "mean_charge": -0.68, "in_the_perfect_crystal": -0.84}]}}}, "second_code": {"method": "Our DFT code repeated the stable states in r²SCAN as single points on VASP's structures and spins, with its own PAW files and its own energies of the elements. It then searched each for a lower electronic state, with the spin free and the atoms held. The structures, the band edges, any change in a larger supercell and any hydrogen-like estimate are taken from the first calculation, so those aren't checked.", "levels_above_valence_band": {"(+1/0)": {"VASP_eV": 0.66, "dft_eV": 0.67, "difference_as_percent_of_the_gap": 0.3}, "(0/−1)": {"VASP_eV": 1.7, "dft_eV": 1.71, "difference_as_percent_of_the_gap": 0.2}, "(−1/−2)": {"VASP_eV": 2.18, "dft_eV": 2.17, "difference_as_percent_of_the_gap": -0.5}}, "formation_energy_from_the_elements_in_mid_gap": {"VASP_eV": 2.89, "dft_eV": 2.9, "difference_as_percent": 0.4}, "search_by_charge": {"+1": "It found no state more than 0.05 eV lower.", "0": "It found no state more than 0.05 eV lower.", "−1": "It found no state more than 0.05 eV lower.", "−2": "It found no state more than 0.05 eV lower."}}, "g0w0": {"method": "Our DFT code ran G₀W₀ from r²SCAN, without spin–orbit coupling, on the host's own cell, with a k-mesh of 4×4×4, and on the defect's closed shells, with the supercell's 54 sites and one k-point. A closed shell's quasiparticle gives the level with the atoms held, and our own code corrects that for the cell's size, taking its charge as a point. VASP's energy of the relaxation that follows is added where an electron leaves, and subtracted where one arrives. A level that takes several electrons at once is the mean of its steps. These levels weren't converged in the cell's size or checked against measurements, and a d or f level can depend strongly on the functional from which G₀W₀ starts.", "host's_gap_eV": 2.77, "levels": {"(−1/−2)": {"r²SCAN's_level_as_percent_of_HSE06's_gap": 90, "G₀W₀'s_level_above_its_valence_band_eV": 2.38, "as_percent_of_its_gap": 86, "steps": [{"from_charge": -2, "to_charge": -1, "G₀W₀'s_level_with_the_atoms_held_eV": 1.51, "r²SCAN's_relaxation_energy_eV": 0.71, "change_in_a_larger_supercell_eV": 0.16}]}}}}, "HSE06": {"method": {"name": "HSE06 supercell at one k-point, with the atoms relaxed from where r²SCAN left them after a search in PBEsol, and corrected for its size, with r²SCAN's changes of energy in a larger supercell of 128 atoms", "program": "Our DFT code, after the semilocal runs in VASP 6.6.1, with our own scripts for the search, the relaxations and the size correction", "known_error": "As it's run here, against 33 measured levels of 4d and 5d metals on a site (21 in Si or Ge), this method was 0.12 eV off on average, or 10% of the gap (32% at worst), and mostly too high, where guessing mid-gap is 26% off. Any that it didn't find in the gap (6) count as at its edge. That passed our mark. The tests of the method as it's run here weren't blind: the calculation, and our rules for which values count, were refined after results on those cases had been seen, though nothing was fitted to them."}, "values": {"host_band_gap_eV": 2.42, "stable_charges": [1, 0, -1, -2], "transition_levels": [{"charges": "+1/0", "above_valence_band_eV": 0.53, "below_conduction_band_eV": 1.89}, {"charges": "0/-1", "above_valence_band_eV": 1.63, "below_conduction_band_eV": 0.8}, {"charges": "-1/-2", "above_valence_band_eV": 2.34, "below_conduction_band_eV": 0.08}], "capture_of_a_carrier": {"charge_before": -1, "captures": "hole", "zero_phonon_line_eV": 1.63, "relaxation_energy_eV": 0.26, "mean_phonon_energy_meV": 20, "huang_rhys_factor": 13.1, "classical_barrier_to_nonradiative_capture_eV": 1.78, "emission_peak_if_radiative_eV": 1.36, "emission_width_at_300_K_eV": 0.28}}}, "DD-RSH-CAM": {"method": {"name": "DD-RSH-CAM supercell at one k-point, with the atoms relaxed from where r²SCAN left them after a search in PBEsol, and corrected for its size, with r²SCAN's changes of energy in a larger supercell of 128 atoms", "program": "Our DFT code, after the semilocal runs in VASP 6.6.1, with our own scripts for the search, the relaxations and the size correction", "known_error": "As it's run here, against 31 measured levels of 4d and 5d metals on a site (21 in Si or Ge), this method was 0.17 eV off on average, or 13% of the gap (32% at worst), and mostly too high, where guessing mid-gap is 25% off. Any that it didn't find in the gap (6) count as at its edge. That passed our mark. It gave no value for 2 more. The tests of the method as it's run here weren't blind: the calculation, and our rules for which values count, were refined after results on those cases had been seen, though nothing was fitted to them."}, "values": {"host_band_gap_eV": 3.08, "stable_charges": [1, 0, -1, -2], "transition_levels": [{"charges": "+1/0", "above_valence_band_eV": 0.75, "below_conduction_band_eV": 2.33}, {"charges": "0/-1", "above_valence_band_eV": 1.95, "below_conduction_band_eV": 1.13}, {"charges": "-1/-2", "above_valence_band_eV": 2.74, "below_conduction_band_eV": 0.34}], "capture_of_a_carrier": {"charge_before": -1, "captures": "hole", "zero_phonon_line_eV": 1.95, "relaxation_energy_eV": 0.28, "mean_phonon_energy_meV": 20, "huang_rhys_factor": 13.9, "classical_barrier_to_nonradiative_capture_eV": 2.49, "emission_peak_if_radiative_eV": 1.67, "emission_width_at_300_K_eV": 0.29}}}}, "agreement": "The functionals r²SCAN, HSE06 and DD-RSH-CAM agree that this defect can turn positive (a donor level) or negative (an acceptor level), and that it is stable at a charge of +1, 0, −1 and −2. A level counts here however deep it is, and needn't dope the crystal. Of the levels that can be compared, (−1/−2) differs most: r²SCAN, HSE06 and DD-RSH-CAM put it 90%, 97% and 89% of the way up their gaps, and differ by 8% of the gap. These results aren't independent: the hybrids start from r²SCAN's structures and spins, or from each other's, and try no other charge, and r²SCAN takes HSE06's band edges.", "formation_energy_from_the_elements_in_mid_gap": {"about": "The guest comes from its element at 0 K, and any atom that it replaces returns to its own, so no compound limits their chemical potentials. The Fermi level is in the middle of HSE06's gap, and each method has its own lowest charge there. The elements have r²SCAN's structures and magnetic orders in each method, but for weak moments and moves worth under 0.05 eV, and any change that r²SCAN found in a larger supercell is added in each. Unless it's noted otherwise, the r²SCAN and rev-vdW-DF2 values are VASP's, shifted by our DFT code's difference from it on single points in r²SCAN. The HSE06 value comes from the same code and supercells as its levels, with no dispersion forces. The rev-vdW-DF2 value comes from single points in VASP on r²SCAN's structures and spins, at each charge within 0.5 eV of the lowest in r²SCAN. HSE06's and rev-vdW-DF2's formation energies haven't been checked against measurements. HSE06's value rests on elemental Pt, and a hybrid is poorly suited to a metal with partly filled d bands.", "r²SCAN": {"program": "VASP, shifted towards our DFT code", "charge": 0, "energy_eV": 2.9}, "HSE06": {"program": "our DFT code", "charge": 0, "energy_eV": 2.77, "by_charge_with_fermi_level_at_valence_band_top_eV": {"+1": 2.23, "0": 2.77, "−1": 4.39, "−2": 6.74}}, "rev-vdW-DF2": {"program": "VASP, shifted towards our DFT code", "charge": 0, "energy_eV": 2.87}, "agreement": {"on_the_sign": "they agree", "spread_eV": 0.13, "spread_as_percent_of_the_mean_size": 5}}, "explaining_quantities": {"about": "These are for the first supercell, and the charges that came out stable, except those whose energy is only an estimate. Each functional relaxes from the last one's structure, and stops once it's predicted to gain under 8 meV more (16 in r²SCAN, after its first step), so distances may be a few hundredths of an Å off its own minimum, or still the last one's. One k-point can split bonds that should be equal, by as much as 6% for a soft centre in a narrow gap, and so a splitting of that size doesn't show a real distortion. A guest's move off its site may be false too. Orbitals are Kohn–Sham ones at the supercell's one k-point, which misses the band edges, and count from that functional's own valence-band top with no correction for the cell's charge, so they aren't transition levels. The nearest atoms needn't all be bonded.", "host_band_edges_on_r²SCAN's_structure_with_the_mean_potentials_aligned": {"r²SCAN": {"valence_band_top_eV": 0.0, "conduction_band_bottom_eV": 1.86}, "HSE06": {"valence_band_top_eV": -0.34, "conduction_band_bottom_eV": 2.08}}, "host_static_permittivity_in_r²SCAN_principal_values": [9.5, 9.5, 9.5], "r²SCAN": {"moments_and_shares": "within VASP's atomic spheres", "nearest_atoms_of_the_replaced_atom_Å": {"Se": [2.45, 2.45, 2.46, 2.46]}, "by_charge": {"+1": {"is_settled": false, "nearest_atoms_Å": {"Se": [2.49, 2.49, 2.49, 2.49]}, "guest_off_its_site_Å": 0.05, "largest_move_of_a_host_atom_Å": 0.06, "the_cell's_moment_μB": 3, "moment_on_the_guest_μB": 1.16, "highest_filled_orbital": {"eV": 0.12, "percent_on_the_guest": 20}, "lowest_empty_orbital": {"eV": 0.48, "percent_on_the_guest": 55}}, "0": {"nearest_atoms_Å": {"Se": [2.47, 2.47, 2.56, 2.56]}, "guest_off_its_site_Å": 0.29, "largest_move_of_a_host_atom_Å": 0.21, "the_cell's_moment_μB": 2, "moment_on_the_guest_μB": 0.93, "highest_filled_orbital": {"eV": 0.29, "percent_on_the_guest": 40}, "lowest_empty_orbital": {"eV": 1.17, "percent_on_the_guest": 58}}, "-1": {"nearest_atoms_Å": {"Se": [2.49, 2.49, 2.53, 2.53]}, "guest_off_its_site_Å": 0.19, "largest_move_of_a_host_atom_Å": 0.15, "the_cell's_moment_μB": 1, "moment_on_the_guest_μB": 0.55, "highest_filled_orbital": {"eV": 1.33, "percent_on_the_guest": 64}, "lowest_empty_orbital": {"eV": 1.76, "percent_on_the_guest": 65}}, "-2": {"nearest_atoms_Å": {"Se": [2.4, 2.45], "Zn": [2.59, 2.64]}, "guest_off_its_site_Å": 1.18, "largest_move_of_a_host_atom_Å": 0.87, "the_cell's_moment_μB": 0, "highest_filled_orbital": {"eV": 0.75, "percent_on_the_guest": 48}, "lowest_empty_orbital": {"eV": 2.99, "percent_on_the_guest": 2}}}}, "HSE06": {"moments_and_shares": "Hirshfeld's and Voronoi's, in our DFT code", "nearest_atoms_of_the_replaced_atom_Å": {"Se": [2.45, 2.45, 2.46, 2.46]}, "by_charge": {"+1": {"nearest_atoms_Å": {"Se": [2.47, 2.47, 2.47, 2.47]}, "guest_off_its_site_Å": 0.05, "largest_move_of_a_host_atom_Å": 0.06, "the_cell's_moment_μB": 3, "moment_on_the_guest_μB": 1.29, "highest_filled_orbital": {"eV": 0.04, "percent_on_the_guest": 12}, "lowest_empty_orbital": {"eV": 1.08, "percent_on_the_guest": 44}}, "0": {"nearest_atoms_Å": {"Se": [2.45, 2.46, 2.53, 2.53]}, "guest_off_its_site_Å": 0.29, "largest_move_of_a_host_atom_Å": 0.2, "the_cell's_moment_μB": 2, "moment_on_the_guest_μB": 1.04, "highest_filled_orbital": {"eV": 0.24, "percent_on_the_guest": 28}, "lowest_empty_orbital": {"eV": 1.82, "percent_on_the_guest": 47}}, "-1": {"nearest_atoms_Å": {"Se": [2.47, 2.47, 2.49, 2.49]}, "guest_off_its_site_Å": 0.17, "largest_move_of_a_host_atom_Å": 0.12, "the_cell's_moment_μB": 1, "moment_on_the_guest_μB": 0.61, "highest_filled_orbital": {"eV": 1.18, "percent_on_the_guest": 46}, "lowest_empty_orbital": {"eV": 2.55, "percent_on_the_guest": 55}}, "-2": {"nearest_atoms_Å": {"Se": [2.38, 2.44], "Zn": [2.6, 2.64]}, "guest_off_its_site_Å": 1.18, "largest_move_of_a_host_atom_Å": 0.87, "the_cell's_moment_μB": 0, "highest_filled_orbital": {"eV": 0.79, "percent_on_the_guest": 34}, "lowest_empty_orbital": {"eV": 3.61, "percent_on_the_guest": 1}}}}, "DD-RSH-CAM": {"moments_and_shares": "Hirshfeld's and Voronoi's, in our DFT code", "nearest_atoms_of_the_replaced_atom_Å": {"Se": [2.45, 2.45, 2.46, 2.46]}, "by_charge": {"+1": {"nearest_atoms_Å": {"Se": [2.46, 2.46, 2.46, 2.46]}, "guest_off_its_site_Å": 0.05, "largest_move_of_a_host_atom_Å": 0.06, "the_cell's_moment_μB": 3, "moment_on_the_guest_μB": 1.34, "highest_filled_orbital": {"eV": -0.01, "percent_on_the_guest": 9}, "lowest_empty_orbital": {"eV": 1.62, "percent_on_the_guest": 44}}, "0": {"nearest_atoms_Å": {"Se": [2.46, 2.46, 2.52, 2.52]}, "guest_off_its_site_Å": 0.31, "largest_move_of_a_host_atom_Å": 0.21, "the_cell's_moment_μB": 2, "moment_on_the_guest_μB": 1.1, "highest_filled_orbital": {"eV": 0.2, "percent_on_the_guest": 24}, "lowest_empty_orbital": {"eV": 2.43, "percent_on_the_guest": 48}}, "-1": {"nearest_atoms_Å": {"Se": [2.48, 2.48, 2.48, 2.49]}, "guest_off_its_site_Å": 0.17, "largest_move_of_a_host_atom_Å": 0.13, "the_cell's_moment_μB": 1, "moment_on_the_guest_μB": 0.66, "highest_filled_orbital": {"eV": 1.21, "percent_on_the_guest": 43}, "lowest_empty_orbital": {"eV": 3.3, "percent_on_the_guest": 56}}, "-2": {"nearest_atoms_Å": {"Se": [2.38, 2.44], "Zn": [2.6, 2.64]}, "guest_off_its_site_Å": 1.19, "largest_move_of_a_host_atom_Å": 0.88, "the_cell's_moment_μB": 0, "highest_filled_orbital": {"eV": 0.91, "percent_on_the_guest": 34}, "lowest_empty_orbital": {"eV": 4.26, "percent_on_the_guest": 1}}}}}, "structure": {"host": {"relaxed_in": "r²SCAN", "relaxed_by": "our DFT code", "cell": {"a": 5.667}, "sites": [["Zn", "4a", 0, 0, 0], ["Se", "4c", 0.25, 0.25, 0.25]], "starting_structure": "a measured one from the Crystallography Open Database"}, "defect_in_r²SCAN": {"supercell_vectors_Å": [[-8.5, 0.0, 8.5], [0.0, 8.5, 8.5], [-8.5, 8.5, 0.0]], "the_16_nearest_atoms_from_the_guest_by_charge_Å": {"+1, not settled": [["Se", 1.45, -1.41, -1.46], ["Se", -1.43, 1.47, -1.42], ["Se", -1.46, -1.41, 1.45], ["Se", 1.42, 1.48, 1.42], ["Zn", 2.86, -2.81, 0.03], ["Zn", 0.03, -2.81, 2.86], ["Zn", -0.04, -2.81, -2.87], ["Zn", -2.87, -2.81, -0.04], ["Zn", 2.85, 0.03, 2.85], ["Zn", -2.86, 0.03, -2.86], ["Zn", 2.86, 0.09, -2.86], ["Zn", -2.87, 0.09, 2.86], ["Zn", -0.04, 2.9, 2.85], ["Zn", 2.85, 2.9, -0.04], ["Zn", 0.03, 2.9, -2.85], ["Zn", -2.86, 2.9, 0.04]], "0": [["Se", 1.56, 1.1, 1.57], ["Se", -1.56, 1.12, -1.57], ["Se", -1.37, -1.65, 1.39], ["Se", 1.39, -1.65, -1.38], ["Zn", -2.85, 2.54, -0.03], ["Zn", 2.86, 2.53, 0.03], ["Zn", 0.03, 2.53, 2.86], ["Zn", -0.02, 2.54, -2.86], ["Zn", -2.82, -0.27, 2.83], ["Zn", 2.83, -0.27, -2.82], ["Zn", -2.91, -0.35, -2.91], ["Zn", 2.92, -0.36, 2.92], ["Zn", -2.81, -3.08, 0.0], ["Zn", 0.0, -3.08, -2.81], ["Zn", 2.82, -3.08, 0.01], ["Zn", 0.01, -3.08, 2.82]], "-1": [["Se", -1.5, 1.29, -1.51], ["Se", 1.5, 1.29, 1.51], ["Se", -1.37, -1.63, 1.38], ["Se", 1.37, -1.63, -1.38], ["Zn", 2.83, 2.66, 0.04], ["Zn", -2.84, 2.66, -0.04], ["Zn", 0.03, 2.66, 2.84], ["Zn", -0.04, 2.66, -2.84], ["Zn", 2.78, -0.22, -2.79], ["Zn", -2.78, -0.22, 2.78], ["Zn", 2.84, -0.18, 2.84], ["Zn", -2.84, -0.17, -2.85], ["Zn", 2.8, -3.01, -0.01], ["Zn", -2.8, -3.01, 0.01], ["Zn", -0.01, -3.01, 2.81], ["Zn", 0.0, -3.01, -2.81]], "-2": [["Se", -1.68, 0.47, -1.64], ["Se", 1.69, 0.45, 1.72], ["Zn", -2.08, 1.43, 0.56], ["Zn", 0.47, 1.49, -2.13], ["Se", 1.66, -2.35, -1.01], ["Se", -1.03, -2.37, 1.72], ["Zn", 3.22, 1.82, 0.42], ["Zn", 0.4, 1.82, 3.24], ["Se", 1.8, 3.22, -1.02], ["Se", -1.05, 3.23, 1.83], ["Zn", -2.73, -1.33, -2.71], ["Zn", 3.18, -1.14, -2.43], ["Zn", -2.46, -1.16, 3.22], ["Se", 1.81, 0.33, -3.86], ["Se", -3.88, 0.32, 1.85], ["Zn", 3.02, -1.07, 3.04]]}}}, "notes": {"on all the methods": ["Charges from +4 to −2 were calculated, in a supercell of 54 atoms whose images lie 12.0 Å apart. There, at one mean-value k-point, away from Γ, VASP relaxed 68 defect structures with PBEsol, and then, with r²SCAN, the best at each charge that the defect held. A relaxation stops, often at its first step in the second functional, once it is predicted to gain under 4 meV more in the first or 8 meV in the second (16 after its first step), and that gain is counted. One that runs out of steps may have up to 50 meV left. The size correction (after Kumagai and Oba) uses a static permittivity of 9.5. Of the structures in PBEsol, 36 began from random distortions, at charges of +2, +1, 0, −1 and −2. Where PBEsol left other forms near the best there, the lowest few were relaxed in r²SCAN too. Last, four in PBEsol began from the best structure of a nearby charge. That stage found no clearly lower state that is counted. Since the first supercell's size can decide between close structures, six more of them, at charges of −1 and −2, were relaxed in r²SCAN in a larger one too. No clearly lower state came of that.", "Only the nearest neighbours are listed, so longer bonds may be left out.", "Every value leaves out spin–orbit coupling, which in r²SCAN narrows the host's gap by 0.12 eV (7%). It is strong in the 5d shell of Pt, so any level or spin that involves that shell is less sure.", "The host was relaxed with its symmetry kept. On a coarser k-mesh that both codes took, VASP's gap with the supercell's PAW files differs from our DFT code's in HSE06 by −0.020 eV (−0.8%), and in DD-RSH-CAM by −0.033 eV (−1.1%).", "DD-RSH-CAM's share of exact exchange comes from the electronic permittivity in r²SCAN, and wasn't made self-consistent. Fitted to the screening in the random-phase approximation on r²SCAN's bands, its inverse range is 1.23 Å⁻¹.", "The search can still miss a lower structure. In 91 settled defects of a random sample, twelve further random starting structures at each charge that they held lowered the least energy at some Fermi level by over 0.1 eV in 11, in r²SCAN's first supercell. The median of those falls was 0.4 eV (17% of the gap), and the largest 1.9 eV. Counting unstable charges too, 27 of 424 states fell by over 0.1 eV. This record's values include no such further random structures.", "To scale any error here, 0.1 eV is 4.1% of this crystal's gap in HSE06. The tests and other runs of ours that the methods' notes cite mostly used earlier builds of the programs."], "on r²SCAN": ["Aligned by the mean electrostatic potential, HSE06's valence-band top lies 0.34 eV below r²SCAN's, and its conduction-band bottom 0.22 eV above r²SCAN's, whose gap is 1.86 eV with the supercell's settings. Unless it is said below, a deep level stays put while those edges move, so its depth changes by that edge's shift.", "With r²SCAN, VASP also relaxed the states that are stable or nearly so in a larger supercell, of 128 atoms whose images lie 16.0 Å apart, and corrected them likewise. That changed their energies by +0.14 eV at +2, −0.01 eV at +1, +0.10 eV at 0, +0.06 eV at −1 and +0.22 eV at −2. The results include those changes, while the structures and the relaxation that follows a capture are the first cell's. Any other charge takes the change of the nearest one that was repeated. Counting from the valence-band top, the first cell alone gave (+2/+1) at 0.11 eV; (+1/0) at 0.55 eV; (0/−1) at 1.74 eV; (−1/−2) at 2.02 eV. A still larger cell might move (+1/0) and (−1/−2) by up to as much again, either way.", "At a charge of +1, with three unpaired electrons and 51% of the atoms' spin on one Pt, it has 4 Se at 2.49 Å, where Zn had 4 Se at 2.45 Å. At a charge of 0, with two unpaired electrons and 60% of the atoms' spin on one Pt, it has 4 Se at 2.47 to 2.56 Å, where Zn had 4 Se at 2.45 Å, and lies 0.3 Å off the site. At a charge of −1, with one unpaired electron and 68% of the atoms' spin on one Pt, it has 4 Se at 2.49 to 2.53 Å, where Zn had 4 Se at 2.45 Å. At a charge of −2, it has 2 Se at 2.40 to 2.45 Å and 2 Zn at 2.59 to 2.64 Å, where Zn had 4 Se at 2.45 Å (of which 2 Se are now 3.05 to 3.11 Å away), and lies 1.2 Å off the site, and one Se atom has moved 0.9 Å away from the defect's site.", "At a charge of −1 the defect can capture a hole from the valence-band top, which frees 1.70 eV. The atoms then move, by 3.3 amu^½ Å in mass-weighted distance, and give 0.23 eV to phonons, so the emission peaks at 1.47 eV. Of that relaxation, 0.09 eV is the correction for the cell's size, mostly for the ions' polarisation beyond it. The motion and its forces are only those within the cell. By the forces that set off that motion, the phonons' mean energy is 21 meV, and so the Huang–Rhys factor is 11. That makes the band 0.16 eV wide at half its height in the cold, and 0.26 eV at 300 K. The two states' parabolas cross 2.3 eV up, which is the classical barrier to capture without light. Any error in HSE06's gap passes into these energies. Stiff modes rule the phonons' mean energy, so the Huang–Rhys factor is a lower bound. This isn't the light of a transition within Pt's own d or f shells, which wasn't calculated. In our tests of an earlier version of this method in GaN, emission peaks were 0.15 to 0.9 eV too low, or 4 to 26% of its gap.", "Where Pt has a partly filled d or f shell, its levels are less sure, since r²SCAN misplaces such a shell. The spin isn't settled, since in the first supercell, with one unpaired electron the charge of +1 lies only about 0.03 eV higher than with three. That near the conduction-band bottom, and at so high a charge, (−1/−2) may not lie in the gap at all, given the error of the correction for the cell's size.", "These numbers aren't settled, and are only for information. With the Fermi level at the valence-band top, the formation energy came out at 2.18 eV at a charge of +3.", "With the Fermi level at the valence-band top, the formation energy is 3.39 eV at a charge of +4. By these runs that charge is never stable, and in a larger cell the defect may not keep it.", "HSE06 often makes so wide a gap too narrow, by a few tenths of an eV or, in the widest, by over 2 eV, so levels may lie further from one edge or both than is given, and one just inside the true gap may be missed. The edges' error also passes into the formation energies of charged states, and of those with a shallow or localised carrier.", "The chemical potentials rest on energies at 0 K in r²SCAN, by our DFT code, of the elements, the host and any competing phases, each relaxed within its symmetry and searched for lower magnetic states in small cells. Those phases were picked from lists of known and predicted crystals by earlier calculations and learned potentials' estimates, so one may have been missed. Unmeasured cells that seem to be only the host with a little of the guest weren't counted."], "on HSE06": ["Our DFT code then relaxed the perfect cell and nine of the defect's structures in HSE06, on the same lattice. The perfect cell's atoms hardly moved. The valence-band top is the perfect cell's highest level, moved by HSE06's step from its k-point to the true top, and the gap of 2.4 eV is HSE06's by our DFT code.", "At each structure's end our DFT code searched for a lower electronic state, with the net spin free. The atoms were held in that search, so it can miss a state that is lower only once they have moved. For the states that count it found none more than 0.03 eV lower.", "With r²SCAN, VASP also relaxed the states that are stable or nearly so in a larger supercell, of 128 atoms whose images lie 16.0 Å apart, and corrected them likewise. That changed their energies by +0.14 eV at +2, −0.01 eV at +1, +0.10 eV at 0, +0.06 eV at −1 and +0.22 eV at −2. HSE06 wasn't run in that cell, and its energies at those charges are given the same changes. A still larger cell might move a level by up to as much again, either way. Any other charge takes the change of the nearest one that was repeated.", "As the Fermi level rises through the gap, the defect's charge goes from +1 to 0, then −1, then −2. (+1/0) lies 0.53 eV above the valence-band top and 1.89 eV below the conduction-band bottom. (0/−1) lies 1.63 eV above the valence-band top and 0.80 eV below the conduction-band bottom. (−1/−2) lies 2.34 eV above the valence-band top and 0.08 eV below the conduction-band bottom.", "Counting from the valence-band top, the study from r²SCAN's energies, in the same gap, has (+1/0) at 0.66 eV; (0/−1) at 1.70 eV; (−1/−2) at 2.18 eV.", "At a charge of +1, with three unpaired electrons and 43% of the atoms' spin on one Pt, it has 4 Se at 2.47 Å, where Zn had 4 Se at 2.45 Å. At a charge of 0, with two unpaired electrons and 52% of the atoms' spin on one Pt, it has 4 Se at 2.45 to 2.53 Å, where Zn had 4 Se at 2.45 Å, and lies 0.3 Å off the site. At a charge of −1, with one unpaired electron and 61% of the atoms' spin on one Pt, it has 4 Se at 2.48 Å, where Zn had 4 Se at 2.45 Å. At a charge of −2, it has 2 Se at 2.38 to 2.44 Å and 2 Zn at 2.60 to 2.64 Å, where Zn had 4 Se at 2.45 Å (of which 2 Se are now 3.03 to 3.08 Å away), and lies 1.2 Å off the site, and one Se atom has moved 0.9 Å away from the defect's site.", "The defect's own relaxation in HSE06 gained 0.08 eV at +4, 0.05 eV at +3, 0.04 eV at +2, 0.01 eV at +1, 0.01 eV at 0, 0.01 eV at −1 and 0.02 eV at −2.", "At a charge of −1 the defect can capture a hole from the valence-band top, which frees 1.63 eV. The atoms then move, by 3.6 amu^½ Å in mass-weighted distance, and give 0.26 eV to phonons, so the emission peaks at 1.36 eV. Of that relaxation, 0.09 eV is the correction for the cell's size, mostly for the ions' polarisation beyond it. The motion and its forces are only those within the cell. By the forces that set off that motion, the phonons' mean energy is 20 meV, and so the Huang–Rhys factor is 13. That makes the band 0.17 eV wide at half its height in the cold, and 0.28 eV at 300 K. The two states' parabolas cross 1.8 eV up, which is the classical barrier to capture without light. Any error in HSE06's gap passes into these energies. Stiff modes rule the phonons' mean energy, so the Huang–Rhys factor is a lower bound. This isn't the light of a transition within Pt's own d or f shells, which wasn't calculated. This hybrid's light, as it's calculated here, wasn't checked against measurement.", "Where Pt has a partly filled d or f shell, its levels are less sure, since its starting structures and spins come from semilocal functionals, and a hybrid too can misplace such a shell. That near the conduction-band bottom, and at so high a charge, (−1/−2) may not lie in the gap at all, given the error of the correction for the cell's size.", "HSE06 often makes so wide a gap too narrow, by a few tenths of an eV or, in the widest, by over 2 eV, so levels may lie further from one edge or both than is given, and one just inside the true gap may be missed."], "on DD-RSH-CAM": ["Our DFT code then relaxed the perfect cell and nine of the defect's structures in DD-RSH-CAM, on the same lattice. The perfect cell's atoms hardly moved. The valence-band top is the perfect cell's highest level, moved by DD-RSH-CAM's step from its k-point to the true top, and the gap of 3.1 eV is DD-RSH-CAM's by our DFT code. DD-RSH-CAM's share of exact exchange falls from 100% at short range to 16% at long range, which is the inverse of the crystal's electronic permittivity, and is half way between at 0.4 Å.", "At each structure's end our DFT code searched for a lower electronic state, with the net spin free. The atoms were held in that search, so it can miss a state that is lower only once they have moved. For the states that count it found none more than 0.03 eV lower.", "With r²SCAN, VASP also relaxed the states that are stable or nearly so in a larger supercell, of 128 atoms whose images lie 16.0 Å apart, and corrected them likewise. That changed their energies by +0.14 eV at +2, −0.01 eV at +1, +0.10 eV at 0, +0.06 eV at −1 and +0.22 eV at −2. DD-RSH-CAM wasn't run in that cell, and its energies at those charges are given the same changes. A still larger cell might move a level by up to as much again, either way. Any other charge takes the change of the nearest one that was repeated.", "As the Fermi level rises through the gap, the defect's charge goes from +1 to 0, then −1, then −2. (+1/0) lies 0.75 eV above the valence-band top and 2.33 eV below the conduction-band bottom. (0/−1) lies 1.95 eV above the valence-band top and 1.13 eV below the conduction-band bottom. (−1/−2) lies 2.74 eV above the valence-band top and 0.34 eV below the conduction-band bottom.", "Counting from the valence-band top, the study from r²SCAN's energies, in HSE06's gap of 2.4 eV, has (+1/0) at 0.66 eV; (0/−1) at 1.70 eV; (−1/−2) at 2.18 eV. That puts (+1/0) 1.76 eV, (0/−1) 0.72 eV and (−1/−2) 0.24 eV below HSE06's conduction-band bottom.", "At a charge of +1, with three unpaired electrons and 45% of the atoms' spin on one Pt, it has 4 Se at 2.46 Å, where Zn had 4 Se at 2.45 Å. At a charge of 0, with two unpaired electrons and 55% of the atoms' spin on one Pt, it has 4 Se at 2.46 to 2.52 Å, where Zn had 4 Se at 2.45 Å, and lies 0.3 Å off the site. At a charge of −1, with one unpaired electron and 66% of the atoms' spin on one Pt, it has 4 Se at 2.48 Å, where Zn had 4 Se at 2.45 Å. At a charge of −2, it has 2 Se at 2.38 to 2.44 Å and 2 Zn at 2.60 to 2.64 Å, where Zn had 4 Se at 2.45 Å (of which 2 Se are now 3.02 to 3.06 Å away), and lies 1.2 Å off the site, and one Se atom has moved 0.9 Å away from the defect's site.", "The defect's own relaxation in DD-RSH-CAM gained 0.13 eV at +4, 0.07 eV at +3, 0.09 eV at +2, 0.02 eV at +1, 0.02 eV at 0, 0.01 eV at −1 and 0.04 eV at −2.", "At a charge of −1 the defect can capture a hole from the valence-band top, which frees 1.95 eV. The atoms then move, by 3.9 amu^½ Å in mass-weighted distance, and give 0.28 eV to phonons, so the emission peaks at 1.67 eV. Of that relaxation, 0.09 eV is the correction for the cell's size, mostly for the ions' polarisation beyond it. The motion and its forces are only those within the cell. By the forces that set off that motion, the phonons' mean energy is 20 meV, and so the Huang–Rhys factor is 14. That makes the band 0.18 eV wide at half its height in the cold, and 0.29 eV at 300 K. The two states' parabolas cross 2.5 eV up, which is the classical barrier to capture without light. Any error in DD-RSH-CAM's gap passes into these energies. Stiff modes rule the phonons' mean energy, so the Huang–Rhys factor is a lower bound. This isn't the light of a transition within Pt's own d or f shells, which wasn't calculated. This hybrid's light, as it's calculated here, wasn't checked against measurement.", "Where Pt has a partly filled d or f shell, its levels are less sure, since its starting structures and spins come from semilocal functionals, and a hybrid too can misplace such a shell.", "The search can miss holes that are trapped on separate anions, and the hybrid was given a further start for them only where its notes say so, on one choice of atoms. So a state with several holes may lie lower than any here, by some tenths of an eV or more, which would move or add levels on the valence band's side."]}, "run_times": ["HSE06 single point, with a search for lower states, in our DFT code (54 atoms): 17 s on one H100.", "HSE06 relaxation, with a search for lower states, in our DFT code (54 atoms): 15 s on one H200.", "HSE06 band edges of the host in our DFT code (2 atoms): 7 s on 16 vCPUs (AMD EPYC).", "HSE06 relaxation, with a search for lower states, in our DFT code, 9 runs (54 atoms): 269 to 1,627 s each on 8 vCPUs (AMD EPYC, Intel Xeon).", "DD-RSH-CAM single point, with a search for lower states, in our DFT code (54 atoms): 27 s on one H200.", "DD-RSH-CAM relaxation, with a search for lower states, in our DFT code (54 atoms): 15 s on one H200.", "DD-RSH-CAM band edges of the host in our DFT code (2 atoms): 10 s on 16 vCPUs (AMD EPYC).", "DD-RSH-CAM relaxation, with a search for lower states, in our DFT code, 9 runs (54 atoms): 724 to 1,443 s each on 8 vCPUs (AMD EPYC, Intel Xeon).", "HSE06 single point, with a search for lower states, in our DFT code (54 atoms): 1,131 s on 8 vCPUs (Intel Xeon).", "DD-RSH-CAM single point, with a search for lower states, in our DFT code (54 atoms): 1,321 s on 8 vCPUs (Intel Xeon).", "HSE06 single point of a reference in our DFT code, 2 runs (1 to 2 atoms): 9 to 24 s each on 8 vCPUs (AMD EPYC).", "r²SCAN single point, with a search for lower states, in our DFT code, 5 runs (54 atoms): 65 to 515 s each on 8 vCPUs (AMD EPYC, Intel Xeon).", "r²SCAN single point of a reference in our DFT code, 2 runs (1 to 2 atoms): 3 to 10 s each on 8 vCPUs (AMD EPYC).", "G₀W₀ of the host in our DFT code (2 atoms): 23 s on 16 vCPUs (Intel Xeon).", "G₀W₀ of a doped supercell in our DFT code (54 atoms): 81 s on 16 vCPUs (AMD EPYC)."]}